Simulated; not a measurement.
{"formula": "CaPtAl", "space_group": "Pnma", "property": "vacancy", "of": {"defect": "Al vacancy", "charge": 0}, "method": {"name": "r²SCAN supercell, relaxed in a fixed cell", "program": "dft", "known_error": "In 25 pure metals the vacancy's energy was 0.3 eV from the measured one on average and up to 1.1 eV off; no alloy or metallic compound was checked, and of magnetic compounds only two oxides, whose O vacancies were 0.3 and 0.9 eV too high."}, "notes": ["It is in a supercell of 48 atoms that repeats every 10.6 Å.", "In the compound the chemical potential of Al is at most its element's, and wherever it is lower, the vacancy costs less by as much.", "The values leave out spin–orbit coupling."], "caution": "The crystal's structure or ground state is in some doubt; see the notes after the results.", "values": {"formation_energy_with_its_atom_put_in_its_element_eV": 1.78, "the_same_with_no_atom_moved_eV": 2.32, "element_as": "fcc Al (space group Fm-3m)", "change_of_net_moment_muB": 0.0}, "structure": {"cell": {"a": 7.142, "b": 4.278, "c": 7.814}, "sites": [["Ca", "4c", 0.0246, 0.25, 0.1754], ["Pt", "4c", 0.2866, 0.25, 0.8802], ["Al", "4c", 0.1409, 0.25, 0.5627]], "relaxed_in": "r²SCAN", "starting_structure": "a measured one from the Crystallography Open Database"}, "ground_state": {"method": "r²SCAN", "program": "dft", "energy_above_hull_meV_per_atom": 0, "magnetic_order": "none"}, "notes_on_the_results": {"notes": ["Relaxing moves the nearest atoms: 4 Pt by 0.02 to 0.43 Å outwards. The only distance that shortens by 0.4 Å or more, to under 3.6 Å, is Ca–Pt, from 3.87 to 3.38 Å.", "A learned potential (PET-OMat) gave DFT its first guess, and found no other low minimum by pushing the atoms around this vacancy. From the undistorted crystal, DFT reached the same energy.", "The remaining notes are on the crystal's structure and ground state.", "Learned potentials relaxed some other structures of this formula and put them higher, and DFT didn't calculate them, so one may still be lower."]}, "run_times": {"this_property": ["The learned potential PET-OMat, relaxations of a supercell with a vacancy (47 atoms, 1 defect position): 20 s on 16 vCPUs (Intel Xeon).", "r²SCAN relaxation in a fixed cell, 3 runs (16 k-points): from 28 s (48 atoms, 4 steps) to 30 s (47 atoms, 5 steps) on 16 vCPUs (AMD EPYC), summing to 87 s.", "r²SCAN single point, 7 runs: from 14 s (12 atoms, 768 k-points) to 1.9 min (47 atoms, 192 k-points) on 16 vCPUs (AMD EPYC), summing to 5.2 min.", "r²SCAN single point (12 atoms, 64 k-points): 14 s on 4 vCPUs (AMD EPYC).", "Together these used 1.9 vCPU-hours.", "Its runs, timed or not, include those on the perfect crystal, but not any shared ones behind its element's energy."]}}